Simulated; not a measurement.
{"formula": "LaAu2Si2", "space_group": "I4/mmm", "property": "plasma frequency and Fermi velocity", "method": {"name": "r²SCAN", "program": "The DFT code and BoltzTraP2 26.3.1", "known_error": "In our tests on 28 metals, its plasma frequencies missed the measured ones by 13% in the median and were mostly too high, most of all in the magnets Fe and FeSn, at 1.7 and 2.6 times the measured."}, "notes": ["BoltzTraP2 interpolated the bands from 180 irreducible k-points. The sums over the Fermi surface are at 300 K, without spin–orbit coupling. The plasma frequency is Drude's, unscreened. All electrons are taken to have one mean free path λ, which isn't calculated. Correlations that make electrons heavier are left out."], "values": {"plasma_frequency_eV": 4.85, "rms_fermi_velocity_1e5_m_per_s": 8.16, "resistivity_times_mean_free_path_1e-16_ohm_m2": 17.5, "lowest_plasma_frequency_eV": 4.74, "highest_plasma_frequency_eV": 4.9, "resistivity_times_mean_free_path_along_best_axis_1e-16_ohm_m2": 16.3, "resistivity_times_mean_free_path_along_worst_axis_1e-16_ohm_m2": 18.1}, "structure": {"cell": {"a": 4.374, "c": 10.24}, "sites": [["La", "2a", 0, 0, 0], ["Au", "4d", 0, 0.5, 0.25], ["Si", "4e", 0, 0, 0.3844]], "relaxed_in": "r²SCAN", "starting_structure": "a measured one from the Crystallography Open Database"}, "ground_state": {"method": "r²SCAN", "program": "dft", "energy_above_hull_meV_per_atom": 0, "magnetic_order": "none"}, "notes_on_the_results": {"notes": ["The plasma frequency is 4.90 eV in the ab plane and 4.74 along c, with a root mean square of 4.85.", "The resistivity times λ is 18.1 × 10⁻¹⁶ Ω m² in the ab plane and 16.3 along c, with a harmonic mean of 17.5."]}, "run_times": {"this_property": ["r²SCAN single point with band energies, 3 runs (5 atoms, 512 k-points): from 8 s (bands at 320 k-points) to 16 s (bands at 180 k-points) on 4 vCPUs, summing to 36 s.", "BoltzTraP2, band interpolation and Boltzmann transport, 2 runs (5 atoms, 5 bands): 5 s (89 irreducible k-points) and 6 s (180 irreducible k-points) on 4 vCPUs (AMD EPYC).", "Together these used 3.1 vCPU-minutes."]}}